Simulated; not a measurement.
{"formula": "Cs2TeSe4", "space_group": "C2/m", "property": "relaxed structure and formation energy", "method": {"name": "r²SCAN+rVV10", "program": "dft", "known_error": "On compounds with a large volume per atom in our tests, it missed measured formation enthalpies by 0.06 eV per atom and volumes by 1.7% on average. Its competing phases and elements may have used any of our builds. Put on one zero, their energies agreed within 0.13 meV per atom in nine of ten, but about one magnetic run in fifty ended in another state."}, "notes": ["A learned potential took the relaxation's first steps, and DFT finished it. No distortion of lower symmetry was looked for, except any that an order of spins or orbitals brings, so the crystal may be unstable against one.", "The values with spin–orbit coupling rest on a further run, with no atom moved. All the others leave it out.", "The hull is built from a list of measured and predicted phases of these elements, in the same method. Most of those were relaxed by a learned potential and then loosely by DFT, which in a few left the potential's cell as it was.", "The formation energy is relative to bcc Cs, trigonal Te and trigonal Se.", "Our list of phases has no other structure of this formula, so none was compared.", "Without spin–orbit coupling, a narrow gap in r²SCAN+rVV10 of a compound of Sb, Te, Hg or Tl can be too wide as well as too narrow."], "structure": {"cell": {"a": 11.642, "b": 8.8, "c": 5.343, "beta": 116.09}, "sites": [["Cs", "4i", 0.3243, 0, 0.6642], ["Te", "2a", 0, 0, 0], ["Se", "8j", 0.0791, 0.2292, 0.7344]], "relaxed_in": "r²SCAN+rVV10", "before_relaxation": {"source": "a calculated one, made by putting other elements into a structure from the Materials Project or the Crystallography Open Database and relaxing it with the learned potential PET-OMat", "space_group": "C2/m", "cell": {"a": 11.806, "b": 9.194, "c": 5.497, "beta": 114.79}, "sites": [["Cs", "4i", 0.3168, 0, 0.6481], ["Te", "2a", 0, 0, 0], ["Se", "8j", 0.0715, 0.2236, 0.7308]]}}, "values": {"formation_energy_eV_per_atom": -0.781, "energy_above_hull_meV_per_atom": 0, "cohesive_energy_eV_per_atom": 2.9, "band_gap_eV": 1.17, "gap_is_direct": false, "least_direct_gap_eV": 1.34, "density_g_per_cm3": 4.79, "volume_Å3_per_atom": 35.12, "magnetic_order": "none", "formation_energy_with_spin_orbit_eV_per_atom": -0.779, "band_gap_with_spin_orbit_eV": 1.15, "least_direct_gap_with_spin_orbit_eV": 1.31, "dimensions_of_bonding": 3, "is_polar": false, "nearest_neighbours_Å": {"Se–Se": 2.37, "Te–Se": 2.84, "Cs–Se": 3.65}, "neighbours": {"Cs": "8 Se (2 at 3.65, 4 at 3.69 and 2 at 3.75 Å) and 1 Te at 3.88 Å", "Te": "4 Se at 2.84 Å and 2 Cs at 3.88 Å", "Se": "1 Se at 2.37 Å, 1 Te at 2.84 Å (Se–Se–Te 105°) and 4 Cs (1 at 3.65, 2 at 3.69 and 1 at 3.75 Å)"}, "lowest_mixture_of_other_formulas": [{"formula": "CsTeSe3", "space_group": "P2_1/c", "share_of_atoms": 0.408, "formation_energy_eV_per_atom": -0.57, "structure_is_from": "the Materials Project"}, {"formula": "Cs2TeSe2", "space_group": "Cmc2_1", "share_of_atoms": 0.306, "formation_energy_eV_per_atom": -1.042, "structure_is_by_analogy": true}, {"formula": "Cs2Se5", "space_group": "P2_12_12_1", "share_of_atoms": 0.286, "formation_energy_eV_per_atom": -0.75, "structure_is_from": "the Materials Project"}], "energy_above_that_mixture_meV_per_atom": -15}, "notes_on_the_results": {"notes": ["The relaxed crystal is itself among the listed phases, one built by analogy.", "No moments survive from a start with parallel spins.", "The band gap is indirect, from a point near k = (0.51, 0.52, −0.29) to the zone-boundary point k = (1, 0, −0.5). The least direct gap lies at the zone-boundary point k = (1, 0, −0.5). Here k is in the reciprocal axes of the conventional cell."]}, "run_times": {"relaxation_and_ground_state": ["r²SCAN+rVV10 single point, 2 runs (7 atoms): 5 s (30 k-points) and 11 s (36 k-points, spin-polarised) on 4 vCPUs (Intel Xeon 6975P-C).", "r²SCAN+rVV10 relaxation, 2 runs (7 atoms): 21 s (36 k-points, 7 steps) and 39 s (175 k-points, 6 steps) on 4 vCPUs (Intel Xeon).", "r²SCAN+rVV10 single point with band energies, 3 runs (7 atoms, 36 k-points): from 6 s (bands at 17 k-points) to 19 s (bands at 29 k-points) on 4 vCPUs, summing to 42 s.", "r²SCAN+rVV10+SOC single point with band energies (7 atoms, 30 k-points, bands at 11 k-points): 13 s on 4 vCPUs (Intel Xeon 6975P-C).", "Together these used 8.7 vCPU-minutes."]}}